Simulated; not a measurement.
{"formula": "Ta3CoRu2", "space_group": "Cmmm", "property": "relaxed structure and formation energy", "method": {"name": "r²SCAN", "program": "our DFT code", "known_error": "On magnetic metals in our tests, it missed measured formation enthalpies by 0.08 eV per atom and volumes by 2% on average. Its competing phases and elements may have used any of our builds. Put on one zero, their energies agreed within 0.13 meV per atom in nine of ten, but about one magnetic run in fifty ended in another state."}, "notes": ["A learned potential took the relaxation's first steps, and DFT finished it. No distortion of lower symmetry was looked for, except any that an order of spins or orbitals brings, so the crystal may be unstable against one.", "The values with spin–orbit coupling rest on a further run, with no atom moved and the spins started along c. All the others leave it out. In our tests on six compounds, our DFT code and VASP differed by 0.01 eV per atom on average in the coupling's effect on the formation energy.", "The hull is built from a list of measured and predicted phases of these elements, in the same method. Most of those were relaxed by a learned potential and then loosely by DFT, which in a few left the potential's cell as it was.", "In our tests the cohesive energies of 22 transition metals missed by 0.4 eV per atom on average, and a compound carries its elements' errors in proportion.", "The states at the Fermi level are averaged over about 0.1 eV.", "A label such as Ta1 counts that element's sites, in the structure's order.", "The formation energy is relative to bcc Ta, ferromagnetic fcc Co (lower in r²SCAN than its usual form) and hcp Ru.", "Our list of phases has no other structure of this formula, so none was compared.", "r²SCAN puts the magnetic metals Cr, Fe and Co too low in energy beside many of their compounds, so one that has been made can seem unstable, most of all where that element is among its competing phases. In our tests, the formation energies of CoSb, Co₂P, Zr₂Co, HfCo₂, FeGe, FeSi and Cr₃Si lay about 0.1 to 0.2 eV per atom above measured ones, but those of Pt's alloys with Cr or Fe (CrPt₃, FePt, FePt₃ and Fe₃Pt) lay about as far below.", "r²SCAN can give a metal moments that are too large, or that the real one lacks, and can choose the wrong order."], "caution": "Some of these results are doubtful; see the notes after them.", "structure": {"cell": {"a": 4.413, "b": 13.314, "c": 6.248}, "sites": [["Ta", "4k", 0, 0, 0.2493], ["Ta", "8n", 0, 0.3279, 0.2391], ["Co", "4i", 0, 0.1592, 0], ["Ru", "2b", 0.5, 0, 0], ["Ru", "2c", 0.5, 0, 0.5], ["Ru", "4j", 0, 0.1638, 0.5]], "relaxed_in": "r²SCAN", "before_relaxation": {"source": "a calculated one from the Alexandria database", "space_group": "Cmmm", "cell": {"a": 4.38, "b": 13.535, "c": 6.262}, "sites": [["Ta", "4k", 0, 0, 0.253], ["Ta", "8n", 0, 0.3252, 0.2333], ["Co", "4i", 0, 0.141, 0], ["Ru", "2b", 0.5, 0, 0], ["Ru", "2c", 0.5, 0, 0.5], ["Ru", "4j", 0, 0.1673, 0.5]]}}, "values": {"formation_energy_eV_per_atom": -0.296, "energy_above_hull_meV_per_atom": 59, "cohesive_energy_eV_per_atom": 7.16, "band_gap_eV": 0.0, "states_at_fermi_level_per_eV_per_atom": 0.73, "unenhanced_sommerfeld_coefficient_mJ_per_K2_per_mol_of_atoms": 1.71, "density_g_per_cm3": 14.54, "volume_Å3_per_atom": 15.3, "magnetic_order": "antiferromagnetic", "kind_of_order_is_decided_in_this_method": false, "net_moment_μB_per_formula_unit": 0.0, "formation_energy_with_spin_orbit_eV_per_atom": -0.307, "band_gap_with_spin_orbit_eV": 0.0, "states_at_fermi_level_with_spin_orbit_per_eV_per_atom": 0.72, "dimensions_of_bonding": 3, "is_polar": false, "nearest_neighbours_Å": {"Ta–Co": 2.63, "Ta–Ru": 2.69}, "neighbours": {"Ta1": "2 Co at 2.63 Å, 6 Ru (2 at 2.69, 2 at 2.70 and 2 at 2.71 Å) and 6 Ta (1 at 3.12, 1 at 3.13 and 4 at 3.18 Å)", "Ta2": "3 Co (2 at 2.67 and 1 at 2.70 Å), 5 Ru at 2.73 to 2.81 Å and 6 Ta at 2.99 to 3.26 Å", "Co": "8 Ta (2 at 2.63, 4 at 2.67 and 2 at 2.70 Å) and 4 Ru (2 at 3.06 and 2 at 3.12 Å)", "Ru1": "8 Ta (4 at 2.70 and 4 at 2.74 Å), 4 Co at 3.06 Å and 2 Ru at 3.12 Å", "Ru2": "8 Ta (4 at 2.71 and 4 at 2.81 Å) and 6 Ru (4 at 3.10 and 2 at 3.12 Å)", "Ru3": "8 Ta (2 at 2.69, 2 at 2.73 and 4 at 2.75 Å), 4 Ru (2 at 3.10 and 2 at 3.18 Å) and 2 Co at 3.12 Å"}, "shortest_distances_of_other_pairs_Å": {"Co–Co": 3.27}, "lowest_mixture_of_other_formulas": [{"formula": "TaRu", "space_group": "P2/m", "share_of_atoms": 0.667, "formation_energy_eV_per_atom": -0.429, "structure_is_from": "our own calculations"}, {"formula": "TaCo", "space_group": "Pm-3m", "share_of_atoms": 0.333, "formation_energy_eV_per_atom": -0.207, "structure_is_from": "the Materials Project"}], "energy_above_that_mixture_meV_per_atom": 59}, "notes_on_the_results": {"notes": ["The magnetic order is undecided, since the lowest states are too close to rank with confidence."]}, "run_times": {"relaxation_and_ground_state": ["The learned potential PET-OMat, first guess at the structure, which DFT may not use (12 atoms): 9 s on 4 vCPUs (Intel Xeon).", "Our DFT code, r²SCAN single point, 6 runs (12 atoms): from 19 s (200 k-points, light settings) to 40 s (200 k-points, spin-polarised, light settings) on 4 vCPUs, summing to 2.8 min.", "Our DFT code, r²SCAN single point, 14 runs (spin-polarised): from 8 s (12 atoms, 320 k-points, light settings) to 91 s (48 atoms, 80 k-points, light settings) on 16 vCPUs (AMD EPYC), summing to 5.8 min.", "Our DFT code, r²SCAN relaxation, 2 runs (12 atoms, 192 k-points, spin-polarised): 25 s (7 steps) and 42 s (10 steps) on 16 vCPUs (AMD EPYC).", "Our DFT code, r²SCAN single point with band energies (12 atoms, 480 k-points, bands at 214 k-points, spin-polarised): 66 s on 16 vCPUs (AMD EPYC).", "Our DFT code, r²SCAN single point with density of states (12 atoms, 135 k-points, 1,080-point k-mesh for the density of states, spin-polarised): 1.7 min on 16 vCPUs (Intel Xeon).", "Our DFT code, r²SCAN+SOC single point with density of states (12 atoms, 135 k-points, 1,080-point k-mesh for the density of states): 2.1 min on 16 vCPUs (AMD EPYC).", "Together these used 3.3 vCPU-hours."]}}